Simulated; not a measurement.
{"formula": "Nb2O5", "space_group": "P2_12_12_1", "property": "second-order optical susceptibility", "method": {"name": "r²SCAN perturbation theory to third order, for the electrons at low frequency with the ions held", "program": "The DFT code, with our own scripts for the figures over directions", "known_error": "In our tests on 17 crystals with gaps over 1.5 eV in r²SCAN, a main entry was typically 15% from the one measured with infrared light and at worst 3 times it, in NaNO₂, and small entries were far rougher."}, "notes": ["The response has local fields but no excitons, and keeps r²SCAN's own gap, which is about 3.6 eV on its k-mesh, though a mesh can miss the band edges.", "d is half of χ⁽²⁾, in Voigt's notation with x, y and z along a, b and c. Symmetry, and Kleinman's at low frequency, gives the entries that aren't listed, and all change sign in the inverted crystal.", "A powder's d is Kurtz and Perry's root mean square over orientations, which ignores phase matching. The largest d is a size, without its sign.", "Miller's ratio is the powder's d over the cube of the mean linear susceptibility.", "The remaining notes are on the crystal's structure and ground state.", "In a wide-gap oxide of Ti, V, Nb, Ta, Mo or W, the gap in r²SCAN is typically 0 to 15% below the measured edge of absorption, by our tests."], "caution": "The crystal's structure or ground state is in some doubt; see the notes after the results.", "values": {"powder_d_pm_per_V": 0.51, "largest_d_with_pump_and_harmonic_polarised_alike_pm_per_V": 0.7, "light_polarised_for_that_d": "at θ = 55° from z and φ = 45° from x", "d_pm_per_V": {"d14": 0.61}, "refractive_indices_for_light_polarised": {"along a": 2.163, "along b": 2.051, "along c": 2.182}, "miller_ratio_pm_per_V": 0.011}, "measured": ["Measured on Nb2O5 (B, C2/c): refractive index 2.64 (at 632.8 nm)."], "structure": {"cell": {"a": 5.068, "b": 7.406, "c": 10.91}, "sites": [["Nb", "4a", 0.0796, 0.052, 0.2429], ["Nb", "4a", 0.1646, 0.5891, 0.9549], ["O", "4a", 0.0141, -0.0144, 0.4144], ["O", "4a", 0.0583, 0.3087, 0.5464], ["O", "4a", 0.1034, 0.0108, 0.6849], ["O", "4a", 0.1373, 0.6142, 0.3907], ["O", "4a", 0.1161, 0.3027, 0.2927]], "relaxed_in": "r²SCAN", "starting_structure": "a calculated one from the Materials Project"}, "ground_state": {"method": "r²SCAN", "program": "dft", "energy_above_hull_meV_per_atom": 66, "magnetic_order": "none"}, "notes_on_the_results": {"notes": ["The remaining notes are on the crystal's structure and ground state.", "The crystal's relaxation moved far from the starting structure.", "The crystal lies 66 meV per atom above another structure of this formula, a measured one (COD 1528678) in space group C2/c."]}, "run_times": {"this_property": ["r²SCAN DFPT Raman tensors and χ⁽²⁾ with their ground state (28 atoms, 18 k-points, 72-point k-mesh for the density and further k-points of its own for the field's response): 1.9 min on 16 vCPUs (AMD EPYC)."]}}